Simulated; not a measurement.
{"formula": "Zr5InPb3", "space_group": "P6_3/mcm", "property": "shifts of the vibrations at Γ with pressure", "method": {"name": "harmonic modes at Γ, from force constants by perturbation theory in r²SCAN, in cells with 2% less and more volume, with the shape and atoms relaxed", "program": "The DFT code, with our own scripts for the modes and their slopes", "known_error": "In our only test on a metal, Sb, the slope was nearly twice the measured one, while in 14 insulators without moments, half of 62 measured slopes, all under 10 cm⁻¹ per GPa, were met within 0.4."}, "notes": ["A Grüneisen parameter is −d ln ν/d ln V, and a slope is that times the frequency over the bulk modulus, both at zero pressure and 0 K.", "In our tests, two codes' Grüneisen parameters differed by up to 0.15 for lines above 170 cm⁻¹, and mostly by up to 0.4 for those from 90 to 150, and none under 90 was compared. For a line near 90 cm⁻¹ that pressure softens fast, they were −5.9 and −4.4.", "In our tests on 20 non-magnetic metals in r²SCAN, 1.5 times the k-points along each axis changed the highest line's Grüneisen parameter by 3% or less in 18, and by 10 and 14% in the other two.", "The k-points can move a metal's low modes far: in our tests a denser mesh raised one by half in one metal, and made a large imaginary one real in another.", "The vibrations are calculated without spin–orbit coupling, which can shift them with such heavy atoms."], "caution": "Some of these results are doubtful; see the notes after them.", "structure": {"cell": {"a": 8.907, "c": 6.01}, "sites": [["Zr", "4d", "1/3", "2/3", 0], ["Zr", "6g", 0.2789, 0, 0.25], ["In", "2b", 0, 0, 0], ["Pb", "6g", 0.6168, 0, 0.25]], "relaxed_in": "r²SCAN", "starting_structure": "a calculated one from the Materials Project"}, "values": {"highest_mode_slope_cm-1_per_GPa": 3.4, "highest_mode_gruneisen_parameter": 1.51, "least_gruneisen_parameter_of_modes_from_50_cm-1": 0.9, "modes": [{"frequency_cm-1": 53, "symmetry": "E2u", "allowed_in": "neither Raman nor infrared", "gruneisen_parameter": 1.2, "slope_cm-1_per_GPa": 0.6, "kinetic_energy_and_motion": "Pb 61%, Zr 30%"}, {"frequency_cm-1": 69, "symmetry": "E1g", "allowed_in": "Raman", "gruneisen_parameter": 1.0, "slope_cm-1_per_GPa": 0.6, "kinetic_energy_and_motion": "Pb 79%, Zr 21%"}, {"frequency_cm-1": 72, "symmetry": "E2g", "allowed_in": "Raman", "gruneisen_parameter": 1.8, "slope_cm-1_per_GPa": 1.3, "kinetic_energy_and_motion": "Pb 66%, Zr 34%"}, {"frequency_cm-1": 73, "symmetry": "B1u", "allowed_in": "neither Raman nor infrared", "gruneisen_parameter": 1.5, "slope_cm-1_per_GPa": 1.1, "kinetic_energy_and_motion": "Pb 65%, Zr 26%"}, {"frequency_cm-1": 74, "symmetry": "A2g", "allowed_in": "neither Raman nor infrared", "gruneisen_parameter": 1.6, "slope_cm-1_per_GPa": 1.2, "kinetic_energy_and_motion": "Pb 74%, Zr 26%"}, {"frequency_cm-1": 77, "symmetry": "E1u", "allowed_in": "infrared", "gruneisen_parameter": 1.9, "slope_cm-1_per_GPa": 1.4, "kinetic_energy_and_motion": "Pb 51%, Zr 26%, In 23%"}, {"frequency_cm-1": 81, "symmetry": "B2g", "allowed_in": "neither Raman nor infrared", "gruneisen_parameter": 0.9, "slope_cm-1_per_GPa": 0.7, "kinetic_energy_and_motion": "Pb 81%, Zr 19%"}, {"frequency_cm-1": 83, "symmetry": "B2u", "allowed_in": "neither Raman nor infrared", "gruneisen_parameter": 1.4, "slope_cm-1_per_GPa": 1.2, "kinetic_energy_and_motion": "Pb 74%, Zr 26%"}, {"frequency_cm-1": 94, "symmetry": "E2g", "allowed_in": "Raman", "gruneisen_parameter": 1.8, "slope_cm-1_per_GPa": 1.6, "kinetic_energy_and_motion": "Pb 83%, Zr 17%"}, {"frequency_cm-1": 98, "symmetry": "A1g", "allowed_in": "Raman", "gruneisen_parameter": 1.3, "slope_cm-1_per_GPa": 1.3, "kinetic_energy_and_motion": "Pb 90%"}, {"frequency_cm-1": 104, "symmetry": "E1u", "allowed_in": "infrared", "gruneisen_parameter": 1.8, "slope_cm-1_per_GPa": 1.8, "kinetic_energy_and_motion": "Zr 40%, Pb 36%, In 24%"}, {"frequency_cm-1": 109, "symmetry": "A2u", "allowed_in": "infrared", "gruneisen_parameter": 1.7, "slope_cm-1_per_GPa": 1.8, "kinetic_energy_and_motion": "In 58%, Pb 27%"}, {"frequency_cm-1": 112, "symmetry": "E2u", "allowed_in": "neither Raman nor infrared", "gruneisen_parameter": 1.9, "slope_cm-1_per_GPa": 2.0, "kinetic_energy_and_motion": "In 41%, Pb 35%, Zr 24%"}, {"frequency_cm-1": 121, "symmetry": "B1g", "allowed_in": "neither Raman nor infrared", "gruneisen_parameter": 1.7, "slope_cm-1_per_GPa": 2.0, "kinetic_energy_and_motion": "Zr 100%"}, {"frequency_cm-1": 127, "symmetry": "A2u", "allowed_in": "infrared", "gruneisen_parameter": 1.7, "slope_cm-1_per_GPa": 2.1, "kinetic_energy_and_motion": "Zr 80%, Pb 17%"}, {"frequency_cm-1": 135, "symmetry": "B1u", "allowed_in": "neither Raman nor infrared", "gruneisen_parameter": 1.7, "slope_cm-1_per_GPa": 2.3, "kinetic_energy_and_motion": "In 43%, Pb 31%, Zr 25%"}, {"frequency_cm-1": 142, "symmetry": "E2g", "allowed_in": "Raman", "gruneisen_parameter": 2.5, "slope_cm-1_per_GPa": 3.4, "kinetic_energy_and_motion": "Zr 80%, Pb 20%"}, {"frequency_cm-1": 148, "symmetry": "A2g", "allowed_in": "neither Raman nor infrared", "gruneisen_parameter": 2.2, "slope_cm-1_per_GPa": 3.2, "kinetic_energy_and_motion": "Zr 79%, Pb 21%"}, {"frequency_cm-1": 149, "symmetry": "E1g", "allowed_in": "Raman", "gruneisen_parameter": 1.6, "slope_cm-1_per_GPa": 2.3, "kinetic_energy_and_motion": "Zr 99%"}, {"frequency_cm-1": 150, "symmetry": "E1u", "allowed_in": "infrared", "gruneisen_parameter": 2.1, "slope_cm-1_per_GPa": 3.0, "kinetic_energy_and_motion": "Zr 58%, Pb 36%"}, {"frequency_cm-1": 151, "symmetry": "E2g", "allowed_in": "Raman", "gruneisen_parameter": 1.7, "slope_cm-1_per_GPa": 2.5, "kinetic_energy_and_motion": "Zr 79%, Pb 21%"}, {"frequency_cm-1": 153, "symmetry": "B2g", "allowed_in": "neither Raman nor infrared", "gruneisen_parameter": 2.2, "slope_cm-1_per_GPa": 3.3, "kinetic_energy_and_motion": "Zr 81%, Pb 19%"}, {"frequency_cm-1": 155, "symmetry": "B2u", "allowed_in": "neither Raman nor infrared", "gruneisen_parameter": 2.4, "slope_cm-1_per_GPa": 3.5, "kinetic_energy_and_motion": "Zr 74%, Pb 26%"}, {"frequency_cm-1": 155, "symmetry": "E2u", "allowed_in": "neither Raman nor infrared", "gruneisen_parameter": 1.7, "slope_cm-1_per_GPa": 2.6, "kinetic_energy_and_motion": "Zr 99%"}, {"frequency_cm-1": 157, "symmetry": "E1u", "allowed_in": "infrared", "gruneisen_parameter": 2.0, "slope_cm-1_per_GPa": 3.0, "kinetic_energy_and_motion": "Zr 75%, Pb 24%"}, {"frequency_cm-1": 165, "symmetry": "E1g", "allowed_in": "Raman", "gruneisen_parameter": 2.1, "slope_cm-1_per_GPa": 3.3, "kinetic_energy_and_motion": "Zr 79%, Pb 21%"}, {"frequency_cm-1": 172, "symmetry": "A2u", "allowed_in": "infrared", "gruneisen_parameter": 1.58, "slope_cm-1_per_GPa": 2.6, "kinetic_energy_and_motion": "Zr 67%, In 29%"}, {"frequency_cm-1": 177, "symmetry": "E2u", "allowed_in": "neither Raman nor infrared", "gruneisen_parameter": 1.78, "slope_cm-1_per_GPa": 3.0, "kinetic_energy_and_motion": "In 50%, Zr 46%"}, {"frequency_cm-1": 185, "symmetry": "E2g", "allowed_in": "Raman", "gruneisen_parameter": 1.77, "slope_cm-1_per_GPa": 3.2, "kinetic_energy_and_motion": "Zr 90%"}, {"frequency_cm-1": 196, "symmetry": "A1g", "allowed_in": "Raman", "gruneisen_parameter": 1.57, "slope_cm-1_per_GPa": 3.0, "kinetic_energy_and_motion": "Zr 90%"}, {"frequency_cm-1": 217, "symmetry": "B1u", "allowed_in": "neither Raman nor infrared", "gruneisen_parameter": 1.75, "slope_cm-1_per_GPa": 3.7, "kinetic_energy_and_motion": "Zr 95%"}, {"frequency_cm-1": 218, "symmetry": "A2g", "allowed_in": "neither Raman nor infrared", "gruneisen_parameter": 1.73, "slope_cm-1_per_GPa": 3.6, "kinetic_energy_and_motion": "Zr 96%"}, {"frequency_cm-1": 219, "symmetry": "E1u", "allowed_in": "infrared", "gruneisen_parameter": 1.46, "slope_cm-1_per_GPa": 3.1, "kinetic_energy_and_motion": "Zr 63%, In 36%"}, {"frequency_cm-1": 231, "symmetry": "B1u", "allowed_in": "neither Raman nor infrared", "gruneisen_parameter": 1.51, "slope_cm-1_per_GPa": 3.4, "kinetic_energy_and_motion": "Zr 53%, In 45%"}], "bulk_modulus_GPa": 104, "percent_change_of_axes_for_1_percent_of_volume": {"a": 0.33, "c": 0.34}}, "ground_state": {"method": "r²SCAN", "program": "dft", "energy_above_hull_meV_per_atom": 0, "magnetic_order": "none"}, "notes_on_the_results": {"notes": ["If it's really a metal, free electrons largely hide the infrared lines.", "A separate calculation of its harmonic spectrum, by frozen waves, found no imaginary mode at its own wavevectors."]}, "run_times": {"this_property": ["r²SCAN relaxation in a fixed cell, 5 runs (18 atoms, 288 k-points): from 15 s (3 steps) to 44 s (4 steps) on 16 vCPUs, summing to 2.1 min.", "r²SCAN DFPT Γ-point phonons with their ground state, 3 runs (18 atoms, 288 k-points): 59 to 67 min each on 16 vCPUs (Intel Xeon), summing to 3.1 h.", "Together these used 50 vCPU-hours."]}}